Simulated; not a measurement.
{"formula": "ZnWF6", "space_group": "R-3", "property": "surface energy and band edges", "of": {"face": "(0 1 -1 2)", "termination": "half a plane of F, with 2 F at 1.35 Å and ZnW at 1.85 Å beneath it as cut"}, "method": {"name": "r²SCAN+U (U = 3 eV on W) on a slab, with HSE06 for the band edges that are marked so", "program": "dft", "known_error": "Magnets with a gap are untested, and on ten faces of other crystals ionisation energies were on average 0.8 eV too low in r²SCAN and 0.4 eV off in HSE06, and up to 1.7 and 1.1 too low. No slab in those tests had a U."}, "notes": ["Those differ slightly, which adds to the error of any difference between the runs, and can by itself fail a check.", "The slab was started in the crystal's magnetic order, and no other was tried at the face.", "The band edges are the crystal's own, and leave out the face's states in the gap.", "The moments are sizes, for each element's outermost atoms, however deep those lie. Each is within a sphere whose radius is about 0.4 of its atom's shortest bond, so a change in that bond at the face changes the value by that alone.", "The cut leaves half of one plane on each side, and a face that ends in a whole plane can have very different values.", "The cut breaks 7.1 Zn–F (2.02 Å) bonds per nm², for the two new faces together.", "The slab is bare and stoichiometric. A learned potential (PET-OMat) chose its cut and starting positions, from which r²SCAN+U relaxed it, with its middle held. A reconstruction may have been missed.", "The remaining notes are on the crystal's structure and ground state.", "The gap in r²SCAN+U may be too narrow, but a U on Mo or W can also open a gap in a crystal that is really a metal.", "The magnetic orders were compared without spin–orbit coupling, which is strong on W, and can change which is lowest.", "r²SCAN+U can choose the wrong magnetic order, or give one to a crystal that really has none."], "caution": "Some of these results are doubtful; see the notes after them.", "structure": {"cell": {"a": 5.075, "c": 14.202}, "sites": [["Zn", "3a", 0, 0, 0], ["W", "3b", 0, 0, 0.5], ["F", "18f", 0.0069, 0.3712, 0.2503]], "relaxed_in": "r²SCAN+U (U = 3 eV on W)", "starting_structure": "a calculated one from the Materials Project", "slab": {"atoms": 40, "thickness_A": 18.7, "surface_cell": {"a": 5.08, "b": 5.57, "gamma": 90.0}}}, "values": {"surface_energy_J_per_m2": 0.33, "ionisation_energy_eV": 7.27, "electron_affinity_eV": 5.0, "ionisation_energy_hse06_eV": 6.95, "electron_affinity_hse06_eV": 4.88, "gap_at_face_eV": 1.93, "filled_surface_states_above_valence_top_eV": 0.34, "tensile_surface_stress_averaged_over_directions_N_per_m": 0.2, "outer_atoms_move_out_from_slab_middle_A": {"F": 0.04}, "moment_within_spheres_of_topmost_atoms_μB": {"W": 0.85}, "their_moment_within_spheres_in_the_crystal_μB": {"W": 0.96}}, "ground_state": {"method": "r²SCAN+U", "program": "dft", "energy_above_hull_meV_per_atom": 0, "magnetic_order": "ferromagnetic", "kind_of_order_is_decided_in_this_method": false}, "notes_on_the_results": {"notes": ["In HSE06 the crystal and the slab may have their open shells in different states, so its band edges are less sure.", "In the slab's middle, the orbitals that have a U started from the crystal's own filling. Near its faces they went on from a thinner slab's, which had started from that too. The free atoms were slightly shaken. Some or all of the outer W ions ended in another filling than the crystal's. The outer ions' other fillings weren't searched, and one may lie lower.", "The values leave out spin–orbit coupling, which takes the crystal's gap from 2.27 to 2.16 eV, and can move both band edges.", "The remaining notes are on the crystal's structure and ground state.", "The magnetic order is undecided, since the lowest states are too close to rank with confidence.", "The gap depends on the order: in r²SCAN+U and on the same k-points, another state, with opposed spins and no net moment, has a gap that is 0.05 eV wider."]}, "run_times": {"this_property": ["The learned potential PET-OMat, first guess at the structure, which DFT may not use (8 atoms): 13 s on 4 vCPUs (AMD EPYC).", "The learned potential PET-OMat, screening and relaxations of candidate slabs, 3 runs (at most 96 atoms): from 1.7 min (1 face) to 7.5 min (14 faces) on 16 vCPUs (AMD EPYC), summing to 12 min.", "r²SCAN+U relaxation in a fixed cell, 7 runs (spin-polarised): from 13 s (8 atoms, 112 k-points, 5 steps) to 1.9 min (40 atoms, 9 k-points, cell with vacuum, 9 steps) on 16 vCPUs, summing to 6.2 min.", "r²SCAN+U single point, 3 runs (8 atoms, spin-polarised): from 12 s (108 k-points) to 15 s (120 k-points) on 4 vCPUs (Intel Xeon), summing to 41 s.", "r²SCAN+U single point, 5 runs (spin-polarised, cell with vacuum): from 9 s (24 atoms, 9 k-points) to 34 s (40 atoms, 12 k-points) on 16 vCPUs (AMD EPYC), summing to 2.0 min.", "r²SCAN+U single point with band energies (40 atoms, 16 k-points, bands at 38 k-points, spin-polarised, cell with vacuum): 89 s on 16 vCPUs (AMD EPYC).", "r²SCAN+U single point with band energies (8 atoms, 4×4×4 k-mesh, bands at 1 k-point, spin-polarised): 9 s on 4 vCPUs (Intel Xeon).", "HSE06 single point with band energies (8 atoms, 4×4×4 k-mesh, bands at 1 k-point, spin-polarised): 18 s on 16 vCPUs (AMD EPYC).", "PBEsol+U single point, 2 runs (8 atoms, 25 k-points, spin-polarised): 5 s each on 4 vCPUs (AMD EPYC).", "PBEsol+U search for the lowest filling of the orbitals (8 atoms, 25 k-points, spin-polarised, light settings): 8 s on 4 vCPUs (AMD EPYC).", "HSE06 single point with band energies (8 atoms, 4×4×4 k-mesh, bands at 1 k-point, spin-polarised): 31 s on 16 vCPUs (AMD EPYC).", "HSE06 single point (24 atoms, 9 k-points, spin-polarised, cell with vacuum): 11 min on 16 vCPUs (AMD EPYC).", "Together these used 9.0 vCPU-hours.", "These runs were for 3 cuts of its faces together."]}}